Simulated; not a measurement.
{"fragment": "AlH(CH3)Cl", "formula": "AlCH4Cl", "face": "RhAl(110)", "about": "Part of a network of reactions for the thermal atomic layer deposition of RhAl on itself. The slab was cut from the crystal at rev-vdW-DF2's lattice (a = 2.990 Å), and is 6.4 Å thick, with its lowest 50% of atoms held and Al and Rh outermost. In rev-vdW-DF2 it had the lowest surface energy of 8 endings of 5 low-index faces that aren't polar, each in its smallest cell, at chemical potentials midway between those of the film's equilibria with its two neighbouring solids. In rev-vdW-DF2's tests of this slab with Cl, CO and an adatom, a finer k-mesh than the energies' moved an energy of adsorption by up to 0.04 eV (2.3%), a wider cell (where the site was the same) by 0.009 eV (0.5%), and more held layers by 0.06 eV (3.7%), where the percentages are of those energies' mean size.", "method": "Plane-wave PAW DFT. rev-vdW-DF2 made the structures and vibrations, from starts that learned potentials proposed, and r²SCAN+rVV10, optB88-vdW and RPBE are single points on those structures. optB88-vdW is close kin to rev-vdW-DF2, so their agreement shows little, and RPBE has no dispersion, so it binds large fragments too weakly. A star marks what is adsorbed. Each fragment is alone in its cell on a clean face, where a film that grows is crowded and rough. Energies are electronic, with no zero-point energy unless they say so. The slab is Al32Rh32, with its lowest 32 atoms held, in a cell of 1.01 nm² by 25 Å, with a dipole correction. Its k-mesh is 2×2 shifted for structures and 3×3 for energies, which are extrapolated from a Gaussian smearing of 0.2 eV. Each energy had a search for lower electronic states. rev-vdW-DF2's also tested for a magnet, and the other methods have spin only where it found one. Free molecules and solids were relaxed in rev-vdW-DF2 too, in cells and meshes of their own, and each method has one cutoff for them and the slab. Atoms count as bonded within 1.22 times the sum of their covalent radii plus 0.1 Å, and hollows of different stacking aren't told apart. Wavenumbers are with the slab held still, so by the reduced mass the stretch of a bond to one of its atoms is too low, by up to about half where that atom is much the lighter.", "search": "The learned potential PET-MAD relaxed 112 starts, which were made by docking it at random sites. It then tried 64 changes to the lowest. Another learned potential relaxed 144 more starts. DFT relaxed 4 of the proposed structures.", "known_errors": ["Against 9 binding energies of H, O and small molecules on Ru, Rh and Ir, derived from measurements, the mean absolute error was 0.33 eV (29% of the mean size) in rev-vdW-DF2, 0.49 (43%) in r²SCAN+rVV10, 0.33 (29%) in optB88-vdW and 0.29 (25%) in RPBE. In rev-vdW-DF2, all of them were too strong. RPBE's error is mostly that of NH₃ and two alkanes, which it binds too weakly or not at all. In rev-vdW-DF2, 7 differences between them of over 0.2 eV (0.61 on average) were 25% off, and 100% had the right sign. So rev-vdW-DF2 missed our pass mark (0.2 eV and 25%, with differences under 50% off and 85% right in sign). Trends between faces are barely tested. No measured case had a halogen, a precursor or a large ligand, or was on Mo or a compound.", "In all 26 whole reactions that were checked against tabulated enthalpies (of metal halides, carbonyls and RuO₄), all four methods put the way from the gaseous precursor to the film too far uphill, by a mean 1.6 to 1.9 eV a molecule (47% to 57% of the mean size). Their spread doesn't show this error, and how it's shared among the steps is unknown.", "A random 75 early fragments were searched again, about three times as hard and from another seed. In rev-vdW-DF2 that found a state over 0.1 eV lower (3% of a mean formation energy) in 6 of them, by at most 0.8 eV. The larger ones among them had had about 50 to 65 starts on PET-MAD, where later ones have 112."], "first_starts_that_became_something_else_on_PET-MAD": {"Al(CH3)Cl* + H*": 7, "AlH(CH3)* + Cl*": 2, "AlCl* + CH3* + H*": 1, "Al(CH3)* + Cl* + H*": 1}, "adsorption_energy_eV": {"reaction": "AlH(CH3)Cl(g) → AlH(CH3)Cl*", "rev-vdW-DF2": -2.65, "r²SCAN+rVV10": -2.97, "optB88-vdW": -2.57, "RPBE": -1.88, "range": "1.09 eV, 43% of their mean size (0.40 eV without RPBE)", "signs": "agree"}, "formation_energy_eV": {"reaction": "Al(solid) + CH4(g) + HCl(g) → AlH(CH3)Cl* + 0.5 H2(g)", "rev-vdW-DF2": -2.68, "r²SCAN+rVV10": -2.92, "optB88-vdW": -2.81, "RPBE": -1.88, "range": "1.04 eV, 40% of their mean size (0.24 eV without RPBE)", "signs": "agree"}, "desorption": {"about": "Whole, by detailed balance with an ideal gas, assuming that every collision sticks with no barrier, on 15 sites a nm². It may react sooner. The adsorbate's atoms vibrate harmonically on a rigid slab, with imaginary modes and those under 50 cm⁻¹ raised to that, which understates the entropy of what is loosely bound.", "°C": [200, 300, 400], "rev-vdW-DF2_zero_point_change_on_adsorbing_eV": 0.02, "free_energy_of_adsorption_at_10_Pa_eV": {"rev-vdW-DF2": [-1.33, -1.07, -0.81], "r²SCAN+rVV10": [-1.66, -1.39, -1.13], "optB88-vdW": [-1.25, -0.99, -0.73], "RPBE": [-0.57, -0.3, -0.05]}, "log10_rate_constant_per_s": {"rev-vdW-DF2": [-10.2, -5.5, -2.2], "r²SCAN+rVV10": [-13.7, -8.3, -4.6], "optB88-vdW": [-9.4, -4.8, -1.6], "RPBE": [-2.1, 1.2, 3.5], "range": [11.6, 9.5, 8.1], "range_without_RPBE": [4.3, 3.5, 3.0]}}, "in_rev-vdW-DF2": {"bonded": "Al to 2 Al and 2 Rh; Cl to 1 Al; H to 1 Rh", "bonds_to_the_slab_Å": {"Al1–Rh(s)": [2.51, 2.6], "Al1–Al(s)": [2.85, 3.03], "Cl6–Al(s)": [2.49], "H7–Rh(s)": [1.65]}, "own_bonds_Å": {"Al1–C2": 1.96, "C2–H3": 1.1, "C2–H4": 1.1, "C2–H5": 1.1, "Al1–Cl6": 2.3, "Al1–H7": 2.01}, "bader_charge_e": 0.24, "bader_charges_e": {"Al1": 2.08, "C2": -0.72, "H3": 0.0, "H4": 0.01, "H5": 0.01, "Cl6": -0.85, "H7": -0.3}, "work_function_eV": {"clean": 5.05, "with_it": 5.07}, "d_band_centre_of_the_bonded_atoms_when_clean_eV": -1.61, "largest_move_of_a_slab_atom_Å": 0.15, "wavenumbers_cm-1": "63 76 77 99 138 148 158 235 303 329 621 635 659 661 1172 1392 1396 1749 2930 3006 3012", "poses_and_their_eV_above_it_on_the_structures_mesh": [["Al to 2 Al and 2 Rh; Cl to 1 Al; H to 1 Rh", 0.0], ["Al to 1 Al and 2 Rh; Cl to 1 Rh; H to 1 Rh", 0.42]], "structure_Å": "Al1 0.00 0.00 1.99; C2 -0.95 0.52 3.62; H3 -1.78 1.21 3.39; H4 -1.37 -0.36 4.12; H5 -0.27 1.02 4.32; Cl6 1.86 -1.22 2.58; H7 1.11 1.63 1.57; Al(s) -1.77 1.37 -0.06; Al(s) 1.79 -1.15 0.09; Rh(s) -0.83 -1.06 -0.13; Rh(s) 0.88 1.37 -0.04"}, "run_times": ["a search for a fragment's poses with the learned potential PET-MAD (71 atoms): 353 s on 16 vCPUs (Intel Xeon).", "relaxations with a learned potential, and not DFT (71 atoms): 21 s on one shared H100.", "rev-vdW-DF2 relaxation of a slab, 5 runs (64 to 71 atoms): 21 to 201 s each on 16 vCPUs (AMD EPYC, Intel Xeon).", "rev-vdW-DF2 single point on a slab, with a search for lower electronic states, 3 runs (64 to 71 atoms): 12 to 160 s each on 16 vCPUs (AMD EPYC).", "r²SCAN+rVV10 single point on a slab, with a search for lower electronic states, 2 runs (64 to 71 atoms): 72 to 131 s each on 16 vCPUs (AMD EPYC, Intel Xeon).", "optB88-vdW single point on a slab, with a search for lower electronic states, 2 runs (64 to 71 atoms): 21 to 32 s each on 16 vCPUs (AMD EPYC).", "RPBE single point on a slab, with a search for lower electronic states, 2 runs (64 to 71 atoms): 18 to 35 s each on 16 vCPUs (AMD EPYC).", "rev-vdW-DF2 force constants of an adsorbate by finite differences in the DFT code, 2 runs (71 atoms): 171 to 312 s each on 16 vCPUs (AMD EPYC)."]}